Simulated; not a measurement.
{"formula": "Y5Ge4", "space_group": "Cmce", "property": "optical response and colour of a metal", "method": {"name": "r²SCAN", "program": "dft", "known_error": "In our tests on 21 metals, its reflectance near 633 nm missed the measured one by 4 percentage points in the median, but by 19 to 28 in copper, TiN and AuAl₂, and in an earlier test by 38 in VN."}, "notes": ["The spectrum is that of independent particles, without local fields or spin–orbit coupling. The free electrons' damping isn't calculated, but taken as 0.1 eV. The transitions between bands are smeared by 0.1 eV, and their lifetimes, which would smooth peaks and dips, are left out.", "A reflectance is a flat surface's at normal incidence, and the colour is that of its mirror reflection in daylight. They and ε are means over polarisations. The film is free-standing and has that mean ε, and the sunlight is AM1.5G. The sphere is far smaller than the wavelength, and a value for a range is a mean over photon energy. The dip is the lowest clear local minimum from 390 to 750 nm, and its place is only rough.", "The lowest plasmon is taken as the first energy at which ε₁ rises through zero with an ε₂ under 2, or under 5 if that zero is sharp. The strongest peak of energy loss can lie far higher. Over 8 eV ε₁ often grazes zero, so the plasmon can be many eV wide, and another zero could have counted. Its energy hasn't been tested against measurement."], "values": {"unscreened_plasma_energy_of_free_electrons_eV": 2.19, "least_unscreened_plasma_energy_over_polarisations_eV": 0.73, "polarisation_of_plasmon_and_onset": "along c", "lowest_plasmon_eV": 14.83, "interband_onset_eV": null, "reflectance_percent": {"450 nm": 39, "550 nm": 43, "633 nm": 44, "650 nm": 44}, "permittivity_at_633_nm": {"ε1": 4.9, "ε2": 14}, "dip_in_reflectance": {"wavelength_nm": 390, "reflectance_percent": 38}, "interband_ε2": {"0.5 eV": 21, "0.75 eV": 23, "1 eV": 26, "1.25 eV": 22, "1.5 eV": 18, "2 eV": 14, "3 eV": 11, "5 eV": 9.9}, "colour_CIELAB": {"L*": 72, "a*": -1, "b*": 4, "C*": 4}, "sunlight_absorbed_by_an_opaque_piece_percent": 53, "daylight_through_a_10_nm_film_percent": 32, "width_of_hyperbolic_range_eV": 0.0, "absorption_of_a_small_sphere_in_water_um2_per_um3": {"400 to 700 nm": 16, "700 to 1350 nm": 5.9}, "mean_interband_ε2_from_800_to_2500_nm": 23}, "structure": {"cell": {"a": 14.751, "b": 7.705, "c": 7.717}, "sites": [["Y", "4a", 0, 0, 0], ["Y", "16g", 0.1391, 0.1711, 0.3336], ["Ge", "8d", 0.2029, 0, 0], ["Ge", "8f", 0, 0.1271, 0.6281]], "relaxed_in": "r²SCAN", "starting_structure": "a guess, made by putting other elements into another crystal's structure, and relaxing or resizing it with learned potentials"}, "ground_state": {"method": "r²SCAN", "program": "dft", "energy_above_hull_meV_per_atom": 10, "magnetic_order": "none"}, "notes_on_the_results": {"notes": ["The free electrons' plasma energy is 2.19 eV (0.7 along a, 2.6 along b and 2.7 along c). The plasmon is given for light polarised along c, where the crystal conducts best. That polarisation's ε₁ first rises through zero at 0.45 eV, but with an ε₂ of 30 that is too damped to count as a plasmon. The lowest zero that is sharp, or has little loss, is the plasmon at 14.83 eV.", "Up to 8 eV, the mean ε₂ of the transitions between bands has a local peak of 26 at 1.0 eV. For light polarised along c, the ε₂ of the transitions between bands is already over 1 at 0.3 eV, the lowest energy that is looked at, so no onset is given. A clear window, in which it stays under 1 just above the plasmon, is looked for only where the plasmon lies under 5 eV.", "At 633 nm, depending on the polarisation, it reflects 43% along a, 44% along b and 46% along c, a contrast of 3 points.", "The absorption of a small sphere of it in water has no strong, clear peak between 0.5 and 5 eV, but rises to 50 μm² per μm³ by 5 eV. The sphere's plasmon needs ε₁ near −3.5 and a small ε₂.", "From 4.25 eV to 4.98 eV, ε₁ is negative for one polarisation and positive for another, and that is the widest of several such stretches. But to count as hyperbolic it has to be larger in size than ε₂ in both, and no such range is 0.05 eV wide. Within that stretch it comes nearest at 4.48 eV, where ε is −0.89 + 10i along a, 1.2 + 9.8i along b and 1.9 + 9.5i along c.", "The remaining notes are on the crystal's structure and ground state.", "The crystal's relaxation began in space group P2_1/c with 36 atoms in the primitive cell, and ended within 0.03 Å of the higher symmetry of space group Cmce."]}, "run_times": {"this_property": ["r²SCAN single point with independent-particle optics (18 atoms, 144 k-points, 36-point k-mesh for the optics, 284 bands, k·p interpolation between the k-points): 95 s on 16 vCPUs (Intel Xeon)."]}}